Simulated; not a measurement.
{"formula": "C15H15Hf", "space_group": "P6_3/m", "property": "relaxed structure and formation energy", "method": {"name": "r²SCAN+rVV10", "program": "dft", "known_error": "On molecular and organic crystals with hydrogen in our tests, none with a Hubbard U, it put 14 formation energies 0.1 eV per atom below their measured enthalpies, and made volumes 5% too small, on average. Its competing phases and elements may have used any of our builds. Put on one zero, their energies agreed within 0.13 meV per atom in nine of ten, but about one magnetic run in fifty ended in another state."}, "notes": ["The values with spin–orbit coupling rest on a further run, with no atom moved and the spins started along c. All the others leave it out.", "The hull is built from a list of measured and predicted phases of these elements, in the same method. Most of those were relaxed by a learned potential and then loosely by DFT, which in a few left the potential's cell as it was.", "In our tests the cohesive energies of 22 transition metals missed by 0.4 eV per atom on average, and a compound carries its elements' errors in proportion.", "The formation energy leaves out zero-point energy, which matters with so much hydrogen.", "The cohesive energy is relative to free atoms, and not to free molecules.", "An organic compound can lie far above the hull and still keep, since its bonds change only over high barriers.", "The groups are judged by their atoms' distances, and leave out bonds to metals.", "A label such as C1 counts that element's sites, in the structure's order.", "The formation energy is relative to hcp Hf, graphite and H₂ molecules.", "Our list of phases has no other structure of this formula, so none was compared.", "Without a U, the gap in r²SCAN+rVV10 of a compound with moments on an open d shell can be several times too narrow.", "r²SCAN+rVV10 can choose the wrong magnetic order, or give one to a crystal that really has none."], "caution": "Some of these results are doubtful; see the notes after them.", "structure": {"cell": {"a": 7.884, "c": 9.983}, "sites": [["Hf", "2c", "1/3", "2/3", 0.25], ["C", "6h", 0.121, 0.2948, 0.25], ["C", "12i", 0.0218, 0.4369, 0.6797], ["C", "12i", 0.1044, 0.7581, 0.1353], ["H", "6h", 0.2657, 0.036, 0.25], ["H", "12i", 0.0994, 0.5637, 0.6159], ["H", "12i", 0.1314, 0.8077, 0.0326]], "relaxed_in": "r²SCAN+rVV10", "before_relaxation": {"source": "a measured one from the Crystallography Open Database", "space_group": "P6_3/m", "cell": {"a": 7.977, "c": 10.297}, "sites": [["Hf", "2c", "1/3", "2/3", 0.25], ["C", "6h", 0.1229, 0.2944, 0.25], ["C", "12i", 0.0152, 0.4331, 0.6824], ["C", "12i", 0.1052, 0.7592, 0.1393], ["H", "6h", 0.2487, 0.0143, 0.25], ["H", "12i", 0.0842, 0.5434, 0.6283], ["H", "12i", 0.1355, 0.8008, 0.0517]]}}, "values": {"formation_energy_eV_per_atom": -0.028, "energy_above_hull_meV_per_atom": 200, "cohesive_energy_eV_per_atom": 5.1, "band_gap_eV": 1.48, "gap_is_direct": false, "least_direct_gap_eV": 2.56, "density_g_per_cm3": 2.31, "volume_Å3_per_atom": 8.67, "magnetic_order": "ferromagnetic", "kind_of_order_is_decided_in_this_method": false, "net_moment_μB_per_formula_unit": 1.0, "formation_energy_with_spin_orbit_eV_per_atom": -0.027, "band_gap_with_spin_orbit_eV": 1.47, "covalent_groups_of_non_metals_per_formula_unit": {"C5H5": 3}, "dimensions_of_bonding": 0, "is_polar": false, "nearest_neighbours_Å": {"C–H": 1.08, "Hf–C": 2.53}, "neighbours": {"Hf": "15 C (6 at 2.53, 3 at 2.55 and 6 at 2.59 Å)", "C1, C2 and C3": "1 H at 1.08 Å, 2 C at 1.40 to 1.42 Å (C–C–C 108°) and 1 Hf at 2.53 to 2.59 Å", "H1, H2 and H3": "1 C at 1.08 Å"}, "lowest_mixture_of_other_formulas": [{"formula": "CH4", "space_group": "I-43m", "share_of_atoms": 0.605, "formation_energy_eV_per_atom": -0.258, "structure_is_from": "the Materials Project"}, {"formula": "C", "share_of_atoms": 0.331}, {"formula": "HfC", "space_group": "Fm-3m", "share_of_atoms": 0.065, "formation_energy_eV_per_atom": -1.122, "structure_is_from": "the Materials Project"}], "energy_above_that_mixture_meV_per_atom": 200}, "measured": ["Measured at 150 K: a = 7.977 Å and c = 10.297 Å (Burlakov et al., Acta Crystallographica E, 2011; COD 2230093). The relaxed volume is 5.3% smaller. In the measured cell, the relaxed fractional coordinates put every atom but H within 0.06 Å of its measured place, and every H within 0.22 Å. A measured place of H is often rough, above all where it was found with X-rays, which hardly see H and put it too near the atom that it is bonded to."], "notes_on_the_results": {"notes": ["DFT reaches this structure both by itself and after a learned potential has taken the relaxation's first steps. No distortion of lower symmetry was looked for, except any that an order of spins or orbitals brings, so the crystal may be unstable against one.", "Another state ties with parallel spins, which are shown by convention.", "The lowest orders that were compared lie within 1 meV per magnetic atom of each other, so in this method the crystal would order only below about 10 K, if at all, unless other pairs of spins couple more strongly.", "Its volume ends 5% smaller than in the measured structure from which it began. The calculation leaves out thermal and zero-point expansion.", "The strongest bonds, judged by their lengths, form separate HfC₁₅H₁₅ groups, and the shortest contact between those is H–H at 2.32 Å. Between atoms other than H it is C–C at 3.50 Å.", "The magnetic order is undecided, since the lowest states are too close to rank with confidence.", "The gap depends on the order: in r²SCAN+rVV10 and on the same k-points, another state, with opposed spins and no net moment, has a gap that is 0.08 eV wider.", "The band gap runs from the top of the valence bands at H in the majority spin to the bottom of the conduction bands at a point near k = (0, 0, 0.33) in the other. The least direct gap within one spin lies at a point near k = (0.39, 0.22, 0). Here k is in the reciprocal axes of the conventional cell."]}, "run_times": {"relaxation_and_ground_state": ["The learned potential PET-MAD, first guess at the structure, which DFT may not use (62 atoms): 35 s on 4 vCPUs (AMD EPYC).", "r²SCAN+rVV10 single point, 9 runs: from 5 s (62 atoms, 18 k-points, light settings) to 27 s (124 atoms, 16 k-points, spin-polarised, light settings) on 16 vCPUs, summing to 2.4 min.", "r²SCAN+rVV10 relaxation, 5 runs (spin-polarised): from 19 s (62 atoms, 18 k-points, 8 steps) to 89 s (124 atoms, 72 k-points, 2 steps) on 16 vCPUs (AMD EPYC), summing to 2.9 min.", "r²SCAN+rVV10 single point with band energies, 3 runs (62 atoms, spin-polarised): from 14 s (18 k-points, bands at 15 k-points) to 35 s (144 k-points, bands at 46 k-points) on 16 vCPUs (AMD EPYC), summing to 78 s.", "r²SCAN+rVV10+SOC single point with band energies (62 atoms, 18 k-points, bands at 15 k-points): 40 s on 16 vCPUs (Intel Xeon).", "Together these used 2.0 vCPU-hours."]}}